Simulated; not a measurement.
{"formula": "C18H14N2O3", "space_group": "P-1", "property": "orbital make-up of the electronic states", "method": {"name": "r²SCAN+rVV10, with Löwdin's projections of the states", "program": "our DFT code", "known_error": "In our tests on 61 crystals, our DFT code and VASP agreed within 0.05 eV on a centre and 1 point on a share nine times in ten, but another choice of orbitals often changes a share by 10 to 60% of itself, and typically moves a centre by 0.1 eV, or by 0.3 for an early metal's d and 0.7 for a metal's p."}, "notes": ["Our DFT code projects the states on free atoms' orbitals, made orthogonal by Löwdin's method, and our own script averages over energy, so counts and shares are approximate.", "A shell's centre is the mean energy of the middle 80% of its filled states, over all its element's atoms, and its marks are the means around their 10% and 90% points. Its count includes its share of the bonds, so a formally empty shell has one too.", "Energies are from the valence-band top, and states are counted down to −12 eV. A shell may have gaps between its marks, so its centre is a mean and needn't be a level. Weight in a distant band can pull a mark far out, and the centre too.", "The shares of the highest filled and the lowest empty state are means over any states that are degenerate with them. Those within 0.3 eV can differ, since a flatter band nearby can outweigh that state.", "The rest of the states lies in shells that aren't named, such as most elements' outer s, or in no orbital, as between the atoms.", "The remaining notes are on the crystal's structure and ground state.", "In a crystal of molecules, the gap in r²SCAN+rVV10 was typically 35 to 45% narrower than by G₀W₀ in our tests."], "caution": "Some of these results are doubtful; see the notes after them.", "structure": {"cell": {"a": 7.612, "b": 8.491, "c": 10.831, "alpha": 103.88, "beta": 94.31, "gamma": 94.51}, "sites": [["C", "2i", -0.0011, 0.4708, 0.2643], ["C", "2i", 0.0393, 0.6349, 0.3242], ["C", "2i", 0.0598, 0.1763, 0.2444], ["C", "2i", 0.0883, 0.3533, 0.3066], ["C", "2i", 0.1684, 0.686, 0.4278], ["C", "2i", 0.1872, 0.3666, 0.9857], ["C", "2i", 0.2094, 0.8631, 0.4923], ["C", "2i", 0.2187, 0.404, 0.4097], ["C", "2i", 0.2576, 0.5678, 0.4694], ["C", "2i", 0.2644, 0.091, 0.9672], ["C", "2i", 0.2972, 0.2657, 0.0247], ["C", "2i", 0.3365, 0.603, 0.1182], ["C", "2i", 0.3434, 0.7717, 0.1586], ["C", "2i", 0.4011, 0.2335, 0.6972], ["C", "2i", 0.4109, 0.4011, 0.7382], ["C", "2i", 0.4475, 0.3349, 0.1183], ["C", "2i", 0.4578, 0.5124, 0.1668], ["C", "2i", 0.4765, 0.8534, 0.2506], ["H", "2i", 0.0278, 0.2733, 0.7101], ["H", "2i", 0.0996, 0.5651, 0.8175], ["H", "2i", 0.075, 0.3218, 0.9153], ["H", "2i", 0.1215, 0.9001, 0.5675], ["H", "2i", 0.1957, 0.8059, 0.8375], ["H", "2i", 0.1917, 0.9388, 0.4246], ["H", "2i", 0.243, 0.8366, 0.1215], ["H", "2i", 0.2895, 0.3121, 0.4407], ["H", "2i", 0.2982, 0.169, 0.6239], ["H", "2i", 0.318, 0.4696, 0.6979], ["H", "2i", 0.3452, 0.8879, 0.5372], ["H", "2i", 0.3635, 0.0124, 0.9876], ["H", "2i", 0.3597, 0.6062, 0.5491], ["H", "2i", 0.4819, 0.985, 0.2818], ["O", "2i", 0.1687, 0.0832, 0.2624], ["O", "2i", 0.2021, 0.5283, 0.0273], ["O", "2i", 0.4407, 0.7483, 0.8468], ["N", "2i", 0.0941, 0.8775, 0.8349], ["N", "2i", 0.1214, 0.0382, 0.8932]], "relaxed_in": "r²SCAN+rVV10", "starting_structure": "a measured one from the Crystallography Open Database"}, "values": {"filled_shells": {"C 2p": {"electrons_per_atom": 2.7, "centre_eV": -5.02, "lower_mark_eV": -9.5, "upper_mark_eV": -1.2}, "H 1s": {"electrons_per_atom": 0.7, "centre_eV": -5.89, "lower_mark_eV": -10.1, "upper_mark_eV": -3.0}, "O 2p": {"electrons_per_atom": 4.4, "centre_eV": -3.91, "lower_mark_eV": -7.8, "upper_mark_eV": -0.8}, "N 2p": {"electrons_per_atom": 3.4, "centre_eV": -5.12, "lower_mark_eV": -10.3, "upper_mark_eV": -0.6}}, "shares_within_0.3_eV_of_the_valence_band_top_percent": {"C 2p": 47, "N 2p": 34, "O 2p": 17, "H 1s": 1, "the rest": 1}, "shares_within_0.3_eV_of_the_conduction_band_bottom_percent": {"C 2p": 73, "O 2p": 16, "N 2p": 7, "H 1s": 1, "the rest": 4}, "shares_of_the_highest_filled_state_percent": {"C 2p": 43, "N 2p": 38, "O 2p": 18, "the rest": 1}, "shares_of_the_lowest_empty_state_percent": {"C 2p": 74, "O 2p": 17, "N 2p": 5, "the rest": 4}}, "ground_state": {"method": "r²SCAN+rVV10", "program": "our DFT code", "energy_above_hull_meV_per_atom": 240, "magnetic_order": "none"}, "notes_on_the_results": {"notes": ["What a shell has below the lowest energy that is counted, as in the 2s bands of N, O and F, is left out, so its count can be short. That limit may run through a band here, so the marks and centres of H 1s and N 2p may depend on it."]}, "run_times": {"this_property": ["Our DFT code, r²SCAN+rVV10 single point with density of states (74 atoms, 36 k-points, 336-point k-mesh for the density of states): 6.7 min on 16 vCPUs (Intel Xeon)."]}}